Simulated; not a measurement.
{"formula": "TlLaCr2O8", "space_group": "P4/nnc", "property": "electric field gradients and quadrupole couplings", "method": {"name": "r²SCAN", "program": "dft", "known_error": "In our tests on 74 crystals, 83 quadrupole couplings of various elements lay typically 10% from the measured ones, and within 25% four times in five, though small ones can be far off."}, "notes": ["The gradients are for atoms at rest. Vzz is the tensor's principal value of largest size. A coupling is the size of eQVzz/h, for the isotope's tabulated quadrupole moment Q (Stone, IAEA, INDC(NDS)-0833, 2021).", "Spin–orbit coupling is left out, which can move the gradients at and beside Tl. In our tests it moved some heavy elements' by next to nothing, and Bi's in Bi₂Se₃ by over half.", "We haven't compared a gradient at Tl with measurement, so the known error doesn't cover it.", "The remaining notes are on the crystal's structure and ground state.", "In a chromate or an alkali metal's vanadate, the gap in r²SCAN can be too wide, as four were by 15 to 23% in our tests."], "structure": {"origin_choice": 2, "cell": {"a": 6.32, "c": 9.207}, "sites": [["Tl", "2a", 0.25, 0.25, 0.25], ["La", "2b", 0.25, 0.25, 0.75], ["Cr", "4d", 0.25, 0.75, 0], ["O", "16k", 0.0666, 0.6466, 0.1043]], "relaxed_in": "r²SCAN", "starting_structure": "a guess, made by putting other elements into another crystal's structure, and relaxing or resizing it with learned potentials"}, "values": {"sites": {"Tl": {"Vzz_1e21_V_per_m2": 6.55, "asymmetry": 0.0}, "La": {"Vzz_1e21_V_per_m2": 7.79, "asymmetry": 0.0, "Vzz_axis": "along c", "isotope": "139La", "quadrupole_coupling_size_MHz": 38.8, "highest_NQR_line_MHz": 8.32}, "Cr": {"Vzz_1e21_V_per_m2": -1.42, "asymmetry": 0.0, "isotope": "53Cr", "quadrupole_coupling_size_MHz": 5.17, "highest_NQR_line_MHz": 2.58}, "O": {"Vzz_1e21_V_per_m2": 3.53, "asymmetry": 0.43, "isotope": "17O", "quadrupole_coupling_size_MHz": 2.18, "highest_NQR_line_MHz": 0.633}}}, "ground_state": {"method": "r²SCAN", "program": "dft", "energy_above_hull_meV_per_atom": 0, "magnetic_order": "none"}, "run_times": {"this_property": ["r²SCAN single point with electric field gradients (24 atoms, 100 k-points): 35 s on 4 vCPUs (Intel Xeon)."]}}